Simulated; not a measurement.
{"formula": "Cs2Rb3SrBr6", "space_group": "C2/m", "property": "electric field gradients and quadrupole couplings", "method": {"name": "r²SCAN+rVV10", "program": "dft", "known_error": "In our tests on 74 crystals, 83 quadrupole couplings of various elements lay typically 10% from the measured ones, and within 25% four times in five, though small ones can be far off."}, "notes": ["The gradients are for atoms at rest. Vzz is the tensor's principal value of largest size. A coupling is the size of eQVzz/h, for the isotope's tabulated quadrupole moment Q (Stone, IAEA, INDC(NDS)-0833, 2021). A site's number counts its element's sites in the structure's order."], "caution": "Some of these results are doubtful; see the notes after them.", "values": {"sites": {"Cs": {"Vzz_1e21_V_per_m2": 3.07, "asymmetry": 0.31, "isotope": "133Cs", "quadrupole_coupling_size_MHz": 0.255, "highest_NQR_line_MHz": 0.054}, "Rb1": {"Vzz_1e21_V_per_m2": 3.9, "asymmetry": 0.94, "isotope": "87Rb", "quadrupole_coupling_size_MHz": 12.6, "highest_NQR_line_MHz": 7.18}, "Rb2": {"Vzz_1e21_V_per_m2": -1.8, "asymmetry": 0.9, "isotope": "87Rb", "quadrupole_coupling_size_MHz": 5.82, "highest_NQR_line_MHz": 3.29}, "Sr": {"Vzz_1e21_V_per_m2": -0.93, "asymmetry": 0.07, "isotope": "87Sr", "quadrupole_coupling_size_MHz": 6.88, "highest_NQR_line_MHz": 1.15}, "Br1": {"Vzz_1e21_V_per_m2": 4.2, "asymmetry": 0.39, "Vzz_axis": "towards a neighbouring Sr", "isotope": "79Br", "quadrupole_coupling_size_MHz": 31.3, "highest_NQR_line_MHz": 16.1}, "Br2": {"Vzz_1e21_V_per_m2": 4.44, "asymmetry": 0.28, "Vzz_axis": "towards a neighbouring Sr", "isotope": "79Br", "quadrupole_coupling_size_MHz": 33.2, "highest_NQR_line_MHz": 16.8}}}, "structure": {"cell": {"a": 8.702, "b": 14.905, "c": 8.462, "beta": 109.78}, "sites": [["Cs", "4g", 0, 0.1648, 0], ["Rb", "2c", 0, 0, 0.5], ["Rb", "4h", 0, 0.3279, 0.5], ["Sr", "2b", 0, 0.5, 0], ["Br", "4i", 0.2933, 0, 0.2365], ["Br", "8j", 0.2216, 0.3552, 0.2319]], "relaxed_in": "r²SCAN+rVV10", "starting_structure": "a calculated one from the Alexandria database"}, "ground_state": {"method": "r²SCAN+rVV10", "program": "dft", "energy_above_hull_meV_per_atom": 82, "magnetic_order": "none"}, "notes_on_the_results": {"notes": ["By Löwdin's projections, Br1's p orbital along the axis of Vzz holds 1.85 electrons, and the two across it 1.86 each on average; Br2's p orbital along the axis of Vzz holds 1.85 electrons, and the two across it 1.86 each on average. These counts move charge from anions to cations, so they compare only between sites with like neighbours, and to about 0.03 electron. In our tests an imbalance of under 0.2 electron followed the gradient poorly.", "At Cs, Rb1, Rb2 and Sr, a coarser mesh of k-points may change the gradient by up to a quarter, or by 0.04 × 10²¹ V/m² where it is small.", "Where the asymmetry is near 1, Vzz's sign and axis say little.", "The remaining notes are on the crystal's structure and ground state.", "The ground state's Fermi level lies about 1.0 eV above a gap of about 4.6 eV, with 1 electron between them for every 12 atoms."]}, "run_times": {"this_property": ["r²SCAN+rVV10 single point with electric field gradients, 2 runs (12 atoms): 36 s (448 k-points) and 37 s (192 k-points) on 16 vCPUs (Intel Xeon).", "r²SCAN+rVV10 single point (12 atoms, 192 k-points): 40 s on 16 vCPUs (Intel Xeon).", "Together these used 30 vCPU-minutes."]}}